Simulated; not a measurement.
{"formula": "RbYS2", "space_group": "R-3m", "property": "point defect", "of": {"defect": "interstitial H"}, "method": {"name": "r²SCAN+rVV10 supercell at one k-point, searched from several starting structures in PBEsol, corrected for its size, and set against HSE06's band edges", "program": "VASP 6.6.1, with our DFT code for the band edges and the permittivity, and pydefect 0.10.1 for the correction", "known_error": "Hydrogen's levels were 0.07 eV from measured ones on average in eight semiconductors, though in wide gaps it came out deep where a shallow state is also seen; formation energies were 0.5 eV off for Schottky and Frenkel pairs, nearly all in halides, and a like calculation of neutral oxygen vacancies was 0.8 eV off."}, "notes": ["Charges from +1 to −1 were calculated, in a supercell of 48 atoms whose images lie 11.4 Å apart. There, at one mean-value k-point, away from Γ, VASP relaxed ten defect structures with PBEsol, and then, with r²SCAN+rVV10, the best at each charge that the defect held. A relaxation stops, often at its first step in the second functional, once it is predicted to gain under 4 meV more in the first or 8 meV in the second, and that gain is counted. One that runs out of steps may have up to 50 meV left. The size correction (after Kumagai and Oba) uses a static permittivity of 7.2 to 12.4 by axis.", "H₂ is taken as no richer than at 1000 K and 1 bar, and all else is at 0 K. Steam and hydrogen's other gaseous compounds are counted only as solids at 0 K, so in a crystal that hydrogen reduces easily the true formation energy is higher.", "Only its likeliest places were calculated, so a lower one may have been missed. Only the nearest neighbours are listed, so longer bonds may be left out. HSE06 often makes so wide a gap too narrow, by a few tenths of an eV or, in the widest, by over 2 eV, so levels may lie further from one edge or both than is given, and one just inside the true gap may be missed. The edges' error also passes into the formation energies of charged states, and of those with a shallow or localised carrier.", "The remaining notes are on the crystal's structure and ground state.", "The gap in r²SCAN+rVV10 is typically 20 to 30% too narrow, by our tests."], "structure": {"cell": {"a": 4.046, "c": 22.828}, "sites": [["Rb", "3a", 0, 0, 0], ["Y", "3b", 0, 0, 0.5], ["S", "6c", 0, 0, 0.2313]], "relaxed_in": "r²SCAN+rVV10", "starting_structure": "a measured one from the Crystallography Open Database"}, "values": {"host_band_gap_eV": 3.27, "stable_charges": [1, -1], "transition_levels": [{"charges": "+1/-1", "above_valence_band_eV": 2.1, "below_conduction_band_eV": 1.16}], "formation_energy_with_fermi_level_at_valence_band_top_eV": {"+1": 0.05, "-1": 4.26}, "formation_energy_with_fermi_level_in_mid_gap_eV": 1.68, "growth_for_these_energies": {"favours_the_defect": "most", "chemical_potentials_from_elements_at_0_K_eV": {"H": -0.71}, "in_equilibrium_with": ["H₂ gas at 1000 K and 1 bar"]}}, "ground_state": {"method": "r²SCAN+rVV10", "program": "our DFT code", "energy_above_hull_meV_per_atom": 0, "magnetic_order": "none"}, "notes_on_the_results": {"notes": ["Aligned by the mean electrostatic potential, HSE06's valence-band top lies 0.37 eV below r²SCAN+rVV10's, and its conduction-band bottom 0.24 eV above r²SCAN+rVV10's, whose gap is 2.66 eV with the supercell's settings. Unless it is said below, a deep level stays put while those edges move, so its depth changes by that edge's shift.", "The level (+1/−1) takes more than one electron at once (negative U), and there the charge 0 lies 0.17 eV higher with its electron self-trapped (and its self-interaction taken out).", "At a charge of +1, it has 1 S at 1.37 Å. At a charge of −1, it has 1 Y at 2.07 Å and 3 Rb at 2.62 Å.", "The following capture's numbers are only for information, and aren't settled, since one of its two states is never stable. At a charge of 0 the defect can capture a hole from the valence-band top, which frees 2.28 eV. The atoms then move, by 3.6 amu^½ Å in mass-weighted distance, and give 1.47 eV to phonons, so the emission peaks at 0.81 eV. Of that relaxation, 0.21 eV is the correction for the cell's size, mostly for the ions' polarisation beyond it. The motion and its forces are only those within the cell. By the forces that set off that motion, the phonons' mean energy is 108 meV, and so the Huang–Rhys factor is 14. That makes the band 0.94 eV wide at half its height in the cold, and 0.95 eV at 300 K. The two states' parabolas cross 0.11 eV up, which is the classical barrier to capture without light. Any error in HSE06's gap passes into these energies. This capture is at the level (+1/0), 2.28 eV above the valence-band top and 0.99 eV below the conduction-band bottom. That isn't among the levels above, since the state at a charge of 0 misses being stable by 0.17 eV where it comes nearest. In that state the electron traps itself. 30% of its orbital is on one S, with 20% on one H and 12% on one Y nearby. The S's bond to H, of 1.37 Å, lengthens by 0.38 Å, its 3 bonds to Y, of 2.88 to 3.11 Å, shorten by between 0.09 and 0.24 Å, and its 3 bonds to Rb, of 3.27 to 3.37 Å, change by between −0.02 and +0.01 Å.", "With the Fermi level at the valence-band top, the formation energy is 2.33 eV at a charge of 0. By these runs that charge is never stable."]}, "run_times": {"this_property": ["Our DFT code, r²SCAN single point, 2 runs (4 atoms): 4 s (100 k-points) and 6 s (392 k-points) on 4 vCPUs (AMD EPYC).", "Our DFT code, r²SCAN single point with band energies, 2 runs (4 atoms, 100 k-points): 4 s (bands at 8 k-points) and 6 s (bands at 68 k-points) on 4 vCPUs (AMD EPYC).", "Our DFT code, HSE06 single point (4 atoms, 100 k-points): 10 s on 16 vCPUs (AMD EPYC).", "Our DFT code, r²SCAN single point with band energies (4 atoms, 196 k-points, bands at 4 k-points): 5 s on 4 vCPUs (AMD EPYC).", "Our DFT code, r²SCAN DFPT Γ-point phonons, permittivity and Born charges with their ground state (4 atoms, 100 k-points, further k-points of its own for the field's response): 23 s on 4 vCPUs (AMD EPYC).", "pydefect, finite-size charge corrections, 15 runs: 1 to 3 s each on 4 vCPUs (AMD EPYC), summing to 30 s.", "Its runs, timed or not, include those on the perfect crystal, and any on an element, but not those behind its hull of competing phases."]}}